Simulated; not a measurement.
{"formula": "Mg5Ga4", "space_group": "C2/m", "property": "Bader charges", "method": {"name": "r²SCAN, with Bader's analysis of the density", "program": "our DFT code", "known_error": "In our tests on over 100 crystals, our DFT code's and VASP's mean charges of an element differed by 0.01 e in the median, and by about 0.3 e at most, in perchlorates, where our DFT code's match a calculation with all the electrons."}, "notes": ["Sites are numbered by element in the order of the structure's list, and are given only where an element's atoms differ by 0.05 e or more.", "A Bader charge is not an oxidation state: in a salt it's usually smaller, and in an alloy it also counts how the atoms share the space.", "Our own script averages the atoms' charges, and gives any maximum of the density on a bond between two like atoms of a non-metal or metalloid to those atoms.", "Electrons between the atoms, as in an electride, count as an atom's unless the density has a maximum there."], "structure": {"cell": {"a": 9.75, "b": 4.259, "c": 9.406, "beta": 112.87}, "sites": [["Mg", "2a", 0, 0, 0], ["Mg", "4i", 0.0983, 0, 0.3907], ["Mg", "4i", 0.2459, 0, 0.8348], ["Ga", "4i", 0.3764, 0, 0.3854], ["Ga", "4i", 0.4517, 0, 0.156]], "relaxed_in": "r²SCAN", "starting_structure": "a calculated one from the Alexandria database"}, "values": {"mean_charges_e": {"Mg": 1.5, "Ga": -1.87}, "charges_of_unlike_sites_e": {"Mg1": 1.46, "Mg2": 1.52, "Mg3": 1.49, "Ga1": -1.6, "Ga2": -2.14}, "mean_basin_volumes_Å3": {"Mg": 7.6, "Ga": 35.5}}, "ground_state": {"method": "r²SCAN", "program": "our DFT code", "energy_above_hull_meV_per_atom": 35, "magnetic_order": "none"}, "run_times": {"this_property": ["Our DFT code, r²SCAN single point with Bader charges (9 atoms, 540 k-points): 9 s on 16 vCPUs (AMD EPYC)."]}}